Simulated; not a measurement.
{"formula": "Bi4I", "space_group": "C2/m", "property": "orbital make-up of the electronic states", "method": {"name": "r²SCAN+rVV10, with Löwdin's projections of the states", "program": "our DFT code", "known_error": "In our tests on 61 crystals, our DFT code and VASP agreed within 0.05 eV on a centre and 1 point on a share nine times in ten, but another choice of orbitals often changes a share by 10 to 60% of itself, and typically moves a centre by 0.1 eV, or by 0.3 for an early metal's d and 0.7 for a metal's p."}, "notes": ["Our DFT code projects the states on free atoms' orbitals, made orthogonal by Löwdin's method, and our own script averages over energy, so counts and shares are approximate.", "A shell's centre is the mean energy of the middle 80% of its filled states, over all its element's atoms, and its marks are the means around their 10% and 90% points. Its count includes its share of the bonds, so a formally empty shell has one too.", "Energies are from the Fermi level, and states are counted down to −17 eV. A shell may have gaps between its marks, so its centre is a mean and needn't be a level. Weight in a distant band can pull a mark far out, and the centre too.", "Densities of states are of both spins, and are converged to about 5%, except beside narrow peaks and in dips. Those at the Fermi level are averaged over about 0.1 eV, so beside a steep edge they take in its tail.", "The rest of the states lies in shells that aren't named, such as most elements' outer s, or in no orbital, as between the atoms.", "These states are calculated without spin–orbit coupling, which would split Bi 6p and I 5p."], "values": {"filled_shells": {"Bi 6s": {"electrons_per_atom": 1.9, "centre_eV": -10.42, "lower_mark_eV": -12.3, "upper_mark_eV": -6.3}, "Bi 6p": {"electrons_per_atom": 3.0, "centre_eV": -2.22, "lower_mark_eV": null, "upper_mark_eV": -0.6}, "I 5p": {"electrons_per_atom": 5.3, "centre_eV": -2.52, "lower_mark_eV": -4.0, "upper_mark_eV": -1.0}}, "states_at_the_fermi_level_per_eV_per_atom": 0.28, "mean_states_per_eV_per_atom_in_ranges_from_the_fermi_level": {"−1.5 to 0 eV": 0.74, "−0.3 to 0 eV": 0.44, "0 to 0.3 eV": 0.2, "0 to 1.5 eV": 0.16}, "shares_at_the_fermi_level_percent": {"Bi 6p": 78, "I 5p": 11, "Bi 6s": 9, "the rest": 2}, "states_at_the_fermi_level_per_eV_per_atom_of_its_element": {"Bi 6s": 0.031, "Bi 6p": 0.27, "I 5p": 0.16}}, "structure": {"cell": {"a": 26.132, "b": 4.4, "c": 13.337, "beta": 103.74}, "sites": [["Bi", "4i", 0.0145, 0, 0.1182], ["Bi", "4i", 0.08, 0, 0.3832], ["Bi", "4i", 0.1133, 0, 0.6178], ["Bi", "4i", 0.2108, 0, 0.1285], ["Bi", "4i", 0.3416, 0, 0.6303], ["Bi", "4i", 0.3697, 0, 0.8637], ["Bi", "4i", 0.4368, 0, 0.1324], ["Bi", "4i", 0.465, 0, 0.3686], ["I", "4i", 0.1804, 0, 0.8903], ["I", "4i", 0.2688, 0, 0.3629]], "relaxed_in": "r²SCAN+rVV10", "starting_structure": "a calculated one from the Materials Project"}, "ground_state": {"method": "r²SCAN+rVV10", "program": "our DFT code", "energy_above_hull_meV_per_atom": 16, "magnetic_order": "none"}, "notes_on_the_results": {"notes": ["Part of Bi 6p lies far down, among the s bands, which pull its lower mark down to −6.7 eV, so that isn't given as a value.", "Within 1.5 eV of the Fermi level the density of states, per eV and atom and averaged over about 0.1 eV, is highest (0.95) at −1.40 eV. Within 1.5 eV of the Fermi level it is lowest (0.006) at +0.90 eV."]}, "run_times": {"this_property": ["Our DFT code, r²SCAN+rVV10 single point with density of states (20 atoms, 192 k-points, 1,125-point k-mesh for the density of states): 5.2 min on 16 vCPUs (AMD EPYC)."]}}